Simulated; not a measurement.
{"formula": "Sr4Mn3O8Cl2", "space_group": "I4/mmm", "property": "relaxed structure and formation energy", "method": {"name": "r²SCAN+U (U = 1.7 eV on Mn)", "program": "dft", "known_error": "On oxides and halides with a U in our tests, it missed measured formation enthalpies by 0.03 eV per atom and volumes by 1% on average. Its competing phases and elements may have used any of our builds. Put on one zero, their energies agreed within 0.13 meV per atom in nine of ten, but about one magnetic run in fifty ended in another state."}, "notes": ["A learned potential took the relaxation's first steps, and DFT finished it. No distortion of lower symmetry was looked for, except any that an order of spins or orbitals brings, so the crystal may be unstable against one.", "The hull is built from a list of measured and predicted phases of these elements, in the same method. Most of those were relaxed by a learned potential and then loosely by DFT, which in a few left the potential's cell as it was.", "The energies of the metals with a U, and of O₂, F₂ and Cl₂, each have a shift that is fitted to measured formation enthalpies.", "A label such as Sr1 counts that element's sites, in the structure's order.", "The formation energy is relative to fcc Sr (ferromagnetic in r²SCAN, unlike the real metal; the moments lower that metal by about 8 meV per Sr atom), Mn's fitted energy, O₂'s fitted energy and Cl₂'s fitted energy.", "Our list of phases has no other structure of this formula, so none was compared.", "Its gap is called direct or indirect in the zone of the magnetic cell, which is twice as large as the crystal's primitive cell and folds its bands.", "In our tests on oxides, the gap in r²SCAN with a U missed measured ones by 0.5 eV on average, and was about as often too wide as too narrow.", "r²SCAN+U can choose the wrong magnetic order, or give one to a crystal that really has none."], "caution": "Some of these results are doubtful; see the notes after them.", "structure": {"cell": {"a": 3.834, "c": 32.797}, "sites": [["Sr", "4e", 0, 0, 0.323], ["Sr", "4e", 0, 0, 0.4427], ["Mn", "2a", 0, 0, 0], ["Mn", "4e", 0, 0, 0.1189], ["O", "4c", 0, 0.5, 0], ["O", "4e", 0, 0, 0.0585], ["O", "8g", 0, 0.5, 0.127], ["Cl", "4e", 0, 0, 0.2146]], "relaxed_in": "r²SCAN+U (U = 1.7 eV on Mn)", "before_relaxation": {"source": "a calculated one from the Materials Project", "space_group": "I4/mmm", "cell": {"a": 3.868, "c": 32.201}, "sites": [["Sr", "4e", 0, 0, 0.3218], ["Sr", "4e", 0, 0, 0.4422], ["Mn", "2a", 0, 0, 0], ["Mn", "4e", 0, 0, 0.1191], ["O", "4c", 0, 0.5, 0], ["O", "4e", 0, 0, 0.0604], ["O", "8g", 0, 0.5, 0.1279], ["Cl", "4e", 0, 0, 0.2152]]}}, "values": {"formation_energy_eV_per_atom": -2.638, "energy_above_hull_meV_per_atom": 0, "band_gap_eV": 0.62, "gap_is_direct": false, "least_direct_gap_eV": 0.82, "density_g_per_cm3": 4.92, "volume_Å3_per_atom": 14.18, "magnetic_order": "antiferromagnetic", "kind_of_order_is_decided_in_this_method": true, "net_moment_μB_per_formula_unit": 0.0, "dimensions_of_bonding": 2, "is_polar": false, "nearest_neighbours_Å": {"Mn–O": 1.92, "Sr–O": 2.52, "Sr–Cl": 2.98}, "neighbours": {"Sr1": "4 O at 2.52 Å, 5 Cl (4 at 2.98 and 1 at 3.55 Å) and 4 Mn at 3.31 Å", "Sr2": "12 O (4 at 2.68, 4 at 2.71 and 4 at 2.98 Å) [SrO₁₂ cuboctahedron]", "Mn1": "6 O at 1.92 Å [MnO₆ octahedron]", "Mn2": "5 O (4 at 1.94 and 1 at 1.98 Å) and 1 Cl at 3.14 Å [MnO₅ square pyramid]", "O1 and O2": "2 Mn at 1.92 to 1.98 Å (180° apart) and 4 Sr at 2.68 to 2.71 Å", "O3": "2 Mn at 1.94 Å (164° apart) and 4 Sr (2 at 2.52 and 2 at 2.98 Å)", "Cl": "5 Sr (4 at 2.98 and 1 at 3.55 Å) and 1 Mn at 3.14 Å"}, "shortest_distances_of_other_pairs_Å": {"Sr–Mn": 3.3, "Sr–Sr": 3.76, "Mn–Mn": 3.83}, "lowest_mixture_of_other_formulas": [{"formula": "Sr2Mn2O5", "space_group": "Pbam", "share_of_atoms": 0.397, "formation_energy_eV_per_atom": -2.611, "structure_is_from": "the Materials Project"}, {"formula": "SrMnO3", "space_group": "C222_1", "share_of_atoms": 0.294, "formation_energy_eV_per_atom": -2.551, "structure_is_from": "the Materials Project"}, {"formula": "Sr4OCl6", "space_group": "P6_3mc", "share_of_atoms": 0.162, "formation_energy_eV_per_atom": -2.928, "structure_is_from": "the Materials Project"}, {"formula": "SrMnO2Cl", "space_group": "Cmcm", "share_of_atoms": 0.147, "formation_energy_eV_per_atom": -2.551, "structure_is_from": "Alexandria"}], "energy_above_that_mixture_meV_per_atom": -2}, "measured": ["Measured: volume 14.16 Å³/atom (diffraction)."], "notes_on_the_results": {"notes": ["Through its 4 O and 5 Cl, Sr1 shares faces with 5 Sr and 4 Mn, edges with 4 Sr, and corners with 8 Sr and 1 Mn. Through its 12 O, Sr2 shares faces with 6 Sr and 8 Mn, and corners with 12 Sr. Through its 6 O, Mn1 shares faces with 8 Sr, and corners with 6 Mn (Mn–O–Mn 180°). Through its 5 O and 1 Cl, Mn2 shares faces with 8 Sr, and corners with 1 Sr and 5 Mn (Mn–O–Mn 164 to 180°).", "The strongest bonds, judged by their lengths, form layers, and the shortest contact between those is Sr–Cl at 3.55 Å. The longer bonds between the layers would make it count as three-dimensional if all were about 0.1 Å shorter, so calling it layered says little about how firmly the layers hold.", "The relaxed crystal is itself among the listed phases, one from the Materials Project, and the Materials Project or the COD lists a sample in its space group.", "Occupations of the d shells' natural orbitals, out of 1 for each spin, with U = 1.7 eV on Mn: Mn1, majority 0.99 × 3, 0.58, 0.44 and minority 0.28 × 2, 0.15, 0.14 × 2; Mn2, majority 0.99 × 3, 0.95, 0.42 and minority 0.25, 0.16, 0.11 × 3.", "The electrons with a U may settle in several states, and this is the lowest that a search found in this cell."]}, "run_times": {"relaxation_and_ground_state": ["r²SCAN+U single point, 10 runs (17 atoms, spin-polarised): from 15 s (49 k-points) to 39 s (121 k-points, light settings) on 4 vCPUs (AMD EPYC), summing to 3.8 min.", "r²SCAN+U single point, 12 runs (spin-polarised, light settings): from 11 s (34 atoms, 24 k-points) to 4.0 min (68 atoms, 144 k-points) on 16 vCPUs, summing to 7.7 min.", "r²SCAN+U search for the lowest filling of the orbitals, 2 runs (spin-polarised, light settings): 18 s (34 atoms, 9 k-points) and 24 s (17 atoms, 25 k-points) on 4 vCPUs (AMD EPYC).", "r²SCAN+U relaxation, 6 runs (spin-polarised): from 27 s (17 atoms, 400 k-points, 3 steps) to 81 s (34 atoms, 42 k-points, 9 steps) on 16 vCPUs (AMD EPYC), summing to 5.0 min.", "r²SCAN+U single point with band energies, 2 runs (34 atoms, 96 k-points, spin-polarised): 31 s (bands at 14 k-points) and 55 s (bands at 61 k-points) on 16 vCPUs (AMD EPYC).", "Together these used 4.1 vCPU-hours."]}}